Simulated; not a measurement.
{"formula": "PbRhTeO6", "space_group": "P-31c", "property": "effective masses", "method": {"name": "r²SCAN without spin–orbit coupling or phonons, as the bare bands' conductivity masses, averaged over each edge's carriers at 300 K", "program": "The DFT code and BoltzTraP2 26.3.1"}, "notes": ["A carrier's mass is the harmonic mean over directions.", "The distance to the next band is the least at one k-point, among the states within 0.1 eV of the edge.", "The masses are averaged over magnetic domains.", "Spin–orbit coupling on its heavy atoms can change the masses markedly.", "The moments are held in their order, which a real crystal may have lost at 300 K. Another order, even of nearly the same energy, can halve or double a heavy mass.", "The remaining notes are on the crystal's structure and ground state.", "The magnetic orders were compared without spin–orbit coupling, which is strong on Rh, and can change which is lowest.", "r²SCAN can choose the wrong magnetic order, or give one to a crystal that really has none."], "caution": "Some of these results are doubtful; see the notes after them.", "values": {"electron_mass_mₑ": 6.1, "electron_masses_by_direction_mₑ": {"in the ab plane": 5.4, "along c": 8.6}, "electron_density_of_states_mass_mₑ": 6.9, "effective_density_of_conduction_states_at_300_K_per_cm3": 4.6e+20, "distance_to_the_next_conduction_band_of_its_spin_eV": 0.02, "hole_mass_mₑ": 2.6, "hole_masses_by_direction_mₑ": {"in the ab plane": 2.5, "along c": 3.0}, "hole_density_of_states_mass_mₑ": 2.7, "effective_density_of_valence_states_at_300_K_per_cm3": 1.1e+20, "distance_to_the_next_valence_band_of_its_spin_eV": 0.09}, "structure": {"cell": {"a": 5.226, "c": 10.734}, "sites": [["Pb", "2b", 0, 0, 0], ["Rh", "2c", "1/3", "2/3", 0.25], ["Te", "2d", "2/3", "1/3", 0.25], ["O", "12i", 0.0064, 0.3792, 0.6485]], "relaxed_in": "r²SCAN", "starting_structure": "a calculated one from the Alexandria database"}, "ground_state": {"method": "r²SCAN", "program": "dft", "energy_above_hull_meV_per_atom": 19, "magnetic_order": "antiferromagnetic"}, "notes_on_the_results": {"notes": ["The gap of these bands, 0.16 eV, is well under HSE06's, 1.33, but HSE06 can overstate the gaps of such compounds, so either may be the nearer.", "The real crystal may be a metal, without these band edges.", "The magnetic cell is twice as large as the crystal's primitive cell. That folds the bands, so the next band can be the same one, brought from another wavevector.", "The remaining notes are on the crystal's structure and ground state.", "In its magnetic order, a distortion strains the crystal by up to 1.4% and shifts atoms by up to 0.05 Å, which is averaged out in the structure that is given.", "The ground state's band edges weren't searched for again with spin–orbit coupling, so its gap with that may be too wide.", "Without a U, the gap in r²SCAN of a compound with moments on an open d shell can be several times too narrow."], "on_the_method": {"known_error": "We have no test on magnets or on bands as narrow as its electrons', whose masses depend strongly on the functional, and whose real carriers often hop as small polarons."}}, "run_times": {"this_property": ["r²SCAN single point with band energies, 6 runs (36 atoms, 300 k-points, spin-polarised): from 76 s (bands at 1 k-point) to 11 min (bands at 320 k-points) on 16 vCPUs, summing to 34 min.", "BoltzTraP2, band interpolation and Boltzmann transport (36 atoms, 16 bands, 581 irreducible k-points): 8 s on 4 vCPUs (Intel Xeon).", "Together these used 9.0 vCPU-hours."]}}